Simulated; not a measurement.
{"formula": "Sr2TiO4", "space_group": "I4/mmm", "property": "relaxed structure and ground state", "method": {"name": "r²SCAN", "program": "VASP 6.6.1", "in_general": "The crystal is relaxed with density functional theory in VASP, a plane-wave PAW code, using r²SCAN, a meta-GGA functional, with spin. DFT starts from a learned potential's guess (PET-MAD or PET-OMat) where that lies near the starting structure, and from the starting structure too where the guess goes far. A few collinear magnetic orders are tried wherever a moment survives, and the relaxation keeps the starting symmetry unless such an order lowers it. All this is at 0 K, for perfectly ordered crystals, without zero-point energy, spin–orbit coupling, a Hubbard U or long-range dispersion forces. VASP gives the energies, forces and stresses, and our own optimiser moves the atoms and the cell, with the stress corrected for the finite cutoff."}, "values": {"volume_Å3_per_atom": 13.59, "density_g_per_cm3": 5.01, "formation_energy_eV_per_atom": -3.358, "cohesive_energy_eV_per_atom": 6.14, "band_gap_eV": 2.42, "least_direct_gap_eV": 2.59, "magnetic_order": "none"}, "structure": {"cell": {"a": 3.888, "c": 12.583}, "sites": [["Sr", "4e", 0, 0, 0.3547], ["Ti", "2a", 0, 0, 0], ["O", "4c", 0, 0.5, 0], ["O", "4e", 0, 0, 0.1578]], "relaxed_in": "r²SCAN", "starting_structure": "a measured one from the Crystallography Open Database", "before_relaxation": {"space_group": "I4/mmm", "cell": {"a": 3.884, "c": 12.6}, "sites": [["Sr", "4e", 0, 0, 0.355], ["Ti", "2a", 0, 0, 0], ["O", "4c", 0, 0.5, 0], ["O", "4e", 0, 0, 0.152]]}}, "measured": ["Measured at an unlisted temperature: a = 3.884 Å and c = 12.600 Å (Miwa et al., Journal of the European Ceramic Society, 2007; COD 1517788). The relaxed volume is 0.1% larger. In the measured cell, the relaxed fractional coordinates put every atom within 0.08 Å of its measured place."], "notes_on_the_results": {"notes": ["Relaxed Sr₂TiO₄: space group I4/mmm, 7 atoms in the primitive cell, 13.59 Å³ per atom, 5.01 g/cm³", "Neighbours: Sr has 9 O (1 at 2.48, 4 at 2.67 and 4 at 2.75 Å). Ti has 6 O (4 at 1.94 and 2 at 1.99 Å) [TiO₆ octahedron]. O1 has 2 Ti at 1.94 Å (180° apart) and 4 Sr at 2.67 Å. O2 has 1 Ti at 1.99 Å and 5 Sr (1 at 2.48 and 4 at 2.75 Å). The shortest Sr–Ti distance is 3.30 Å, Sr–Sr 3.66 Å and Ti–Ti 3.89 Å.", "Formation energy: −3.358 eV per atom, from fcc Sr (space group Fm-3m, ferromagnetic in r²SCAN, unlike the real metal; the moments lower it by about 8 meV per atom), ω-Ti (space group P6/mmm, lower in r²SCAN than its usual form) and O₂ molecules.", "Cohesive energy: 6.14 eV per atom, from free atoms. The elements' own are Sr 1.79, Ti 4.67, O 2.81.", "Magnetism: no moments survive from a start with parallel spins.", "Band gap (r²SCAN): 2.42 eV, indirect, from the zone-boundary point k = (0.5, 0.5, 0) to Γ. The least direct gap is 2.59 eV, at Γ. Here k is in the reciprocal axes of the conventional cell."]}, "run_times": {"this_calculation": ["VASP, r²SCAN single point, 2 runs (7 atoms): 54 s (243 k-points) and 85 s (75 k-points, spin-polarised, light settings) on 4 vCPUs (AMD EPYC).", "The learned potential PET-OMat, finite-difference Hessian to precondition DFT's relaxation (7 atoms): 12 s on 4 vCPUs (AMD EPYC).", "VASP, r²SCAN relaxation (7 atoms, 75 k-points, 2 steps): 73 s on 4 vCPUs (AMD EPYC).", "VASP, r²SCAN single point with band energies (7 atoms, 100 k-points, bands at 82 k-points): 2.0 min on 4 vCPUs (AMD EPYC).", "Together these used 23 vCPU-minutes."]}}